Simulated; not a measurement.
{"formula": "FePd15Bi4", "space_group": "P4/mmm", "property": "Bader charges", "method": {"name": "r²SCAN, with Bader's analysis of the density", "program": "our DFT code", "known_error": "In our tests on over 100 crystals, our DFT code's and VASP's mean charges of an element differed by 0.01 e in the median, and by about 0.3 e at most, in perchlorates, where our DFT code's match a calculation with all the electrons."}, "notes": ["Sites are numbered by element in the order of the structure's list, and are given only where an element's atoms differ by 0.05 e or more.", "A Bader charge is not an oxidation state: in a salt it's usually smaller, and in an alloy it also counts how the atoms share the space.", "Our own script averages the atoms' charges, and gives any maximum of the density on a bond between two like atoms of a non-metal or metalloid to those atoms.", "Electrons between the atoms, as in an electride, count as an atom's unless the density has a maximum there.", "The values leave out spin–orbit coupling.", "The remaining notes are on the crystal's structure and ground state.", "r²SCAN puts the magnetic metals Cr, Fe and Co too low in energy beside many of their compounds, so one that has been made can seem unstable, most of all where that element is among its competing phases.", "r²SCAN can give a metal moments that are too large, or that the real one lacks, and can choose the wrong order."], "caution": "The crystal's structure or ground state is in some doubt; see the notes after the results.", "values": {"mean_charges_e": {"Fe": 0.82, "Pd": -0.23, "Bi": 0.66}, "charges_of_unlike_sites_e": {"Pd1": -0.22, "Pd2": -0.21, "Pd3": -0.23, "Pd4": -0.22, "Pd5": -0.27, "Pd6": -0.21}, "mean_basin_volumes_Å3": {"Fe": 11.2, "Pd": 16.5, "Bi": 18.8}}, "structure": {"cell": {"a": 4.069, "c": 20.146}, "sites": [["Fe", "1a", 0, 0, 0], ["Pd", "1c", 0.5, 0.5, 0], ["Pd", "2e", 0, 0.5, 0.5], ["Pd", "2h", 0.5, 0.5, 0.1957], ["Pd", "2h", 0.5, 0.5, 0.3985], ["Pd", "4i", 0, 0.5, 0.089], ["Pd", "4i", 0, 0.5, 0.2956], ["Bi", "2g", 0, 0, 0.1884], ["Bi", "2g", 0, 0, 0.3963]], "relaxed_in": "r²SCAN", "starting_structure": "a calculated one from the Alexandria database"}, "ground_state": {"method": "r²SCAN", "program": "our DFT code", "energy_above_hull_meV_per_atom": 20, "magnetic_order": "ferromagnetic", "kind_of_order_is_decided_in_this_method": false}, "notes_on_the_results": {"notes": ["The remaining notes are on the crystal's structure and ground state.", "The magnetic order is undecided, since the lowest states are too close to rank with confidence."]}, "run_times": {"this_property": ["Our DFT code, r²SCAN single point with Bader charges (20 atoms, 676 k-points, spin-polarised): 4.0 min on 16 vCPUs (Intel Xeon)."]}}